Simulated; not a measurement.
{"formula": "Sc5IrCu4", "space_group": "P4/mmm", "property": "orbital make-up of the electronic states", "method": {"name": "r²SCAN, with Löwdin's projections of the states", "program": "our DFT code", "known_error": "In our tests on 61 crystals, our DFT code and VASP agreed within 0.05 eV on a centre and 1 point on a share nine times in ten, but another choice of orbitals often changes a share by 10 to 60% of itself, and typically moves a centre by 0.1 eV, or by 0.3 for an early metal's d and 0.7 for a metal's p."}, "notes": ["Our DFT code projects the states on free atoms' orbitals, made orthogonal by Löwdin's method, and our own script averages over energy, so counts and shares are approximate.", "A shell's centre is the mean energy of the middle 80% of its filled states, over all its element's atoms, and its marks are the means around their 10% and 90% points. Its count includes its share of the bonds, so a formally empty shell has one too.", "Energies are from the Fermi level, and states are counted down to −12 eV, or −17 for Sc 3d. A shell may have gaps between its marks, so its centre is a mean and needn't be a level. Weight in a distant band can pull a mark far out, and the centre too.", "Densities of states are of both spins, and are converged to about 5%, except beside narrow peaks and in dips. Those at the Fermi level are averaged over about 0.1 eV, so beside a steep edge they take in its tail.", "The rest of the states lies in shells that aren't named, such as most elements' outer s, or in no orbital, as between the atoms. Most metals' empty p shells aren't projected on, so their neighbours' counts and shares take in part of that weight.", "The d shell of Sc is wide enough to take in part of the neighbours' states, so its weight in the filled states and at the Fermi level can be too high.", "These states are calculated without spin–orbit coupling, which would split Ir 5d."], "values": {"filled_shells": {"Sc 3d": {"electrons_per_atom": 1.9, "centre_eV": -2.14, "lower_mark_eV": -4.3, "upper_mark_eV": -0.3}, "Ir 5d": {"electrons_per_atom": 8.1, "centre_eV": -3.13, "lower_mark_eV": -4.4, "upper_mark_eV": -1.9}, "Cu 3d": {"electrons_per_atom": 9.7, "centre_eV": -3.37, "lower_mark_eV": -3.9, "upper_mark_eV": -2.7}}, "states_at_the_fermi_level_per_eV_per_atom": 0.6, "mean_states_per_eV_per_atom_in_ranges_from_the_fermi_level": {"−1.5 to 0 eV": 0.52, "−0.3 to 0 eV": 0.61, "0 to 0.3 eV": 0.6, "0 to 1.5 eV": 0.79}, "shares_at_the_fermi_level_percent": {"Sc 3d": 56, "Cu 3d": 7, "Ir 5d": 4, "the rest": 33}, "states_at_the_fermi_level_per_eV_per_atom_of_its_element": {"Sc 3d": 0.67, "Ir 5d": 0.24, "Cu 3d": 0.11}}, "structure": {"cell": {"a": 3.21, "c": 16.368}, "sites": [["Sc", "1a", 0, 0, 0], ["Sc", "2g", 0, 0, 0.2001], ["Sc", "2g", 0, 0, 0.4009], ["Ir", "1d", 0.5, 0.5, 0.5], ["Cu", "2h", 0.5, 0.5, 0.0984], ["Cu", "2h", 0.5, 0.5, 0.3001]], "relaxed_in": "r²SCAN", "starting_structure": "a calculated one from the Alexandria database"}, "ground_state": {"method": "r²SCAN", "program": "our DFT code", "energy_above_hull_meV_per_atom": 20, "magnetic_order": "none"}, "notes_on_the_results": {"notes": ["Within 1.5 eV of the Fermi level the density of states, per eV and atom and averaged over about 0.1 eV, is highest (1.51) at +0.65 eV. It stays above half of that from +0.38 to +0.88 eV. Within 1.5 eV of the Fermi level it is lowest (0.30) at −1.45 eV."]}, "run_times": {"this_property": ["Our DFT code, r²SCAN single point with density of states (10 atoms, 363 k-points, 1,600-point k-mesh for the density of states): 18 s on 16 vCPUs (AMD EPYC)."]}}